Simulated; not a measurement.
{"formula": "CuNb2Te4", "space_group": "P3m1", "property": "plasma frequency and Fermi velocity", "method": {"name": "r²SCAN+rVV10", "program": "The DFT code and BoltzTraP2 26.3.1", "known_error": "In our tests on 28 metals, its plasma frequencies missed the measured ones by 13% in the median and were mostly too high, most of all in the magnets Fe and FeSn, at 1.7 and 2.6 times the measured."}, "notes": ["BoltzTraP2 interpolated the bands from 388 irreducible k-points. The sums over the Fermi surface are at 300 K, without spin–orbit coupling. The plasma frequency is Drude's, unscreened. All electrons are taken to have one mean free path λ, which isn't calculated. Correlations that make electrons heavier are left out."], "structure": {"cell": {"a": 3.765, "c": 14.209}, "sites": [["Cu", "1a", 0, 0, 0], ["Nb", "1a", 0, 0, 0.2159], ["Nb", "1b", "1/3", "2/3", 0.7017], ["Te", "1a", 0, 0, 0.5772], ["Te", "1a", 0, 0, 0.8259], ["Te", "1b", "1/3", "2/3", 0.0909], ["Te", "1b", "1/3", "2/3", 0.3417]], "relaxed_in": "r²SCAN+rVV10", "starting_structure": "a guess, made by putting other elements into a known structure and scaling its cell"}, "values": {"plasma_frequency_eV": 2.12, "rms_fermi_velocity_1e5_m_per_s": 2.98, "resistivity_times_mean_free_path_1e-16_ohm_m2": 34.1, "lowest_plasma_frequency_eV": 0.86, "highest_plasma_frequency_eV": 2.52, "resistivity_times_mean_free_path_along_best_axis_1e-16_ohm_m2": 24.0, "resistivity_times_mean_free_path_along_worst_axis_1e-16_ohm_m2": 213}, "ground_state": {"method": "r²SCAN+rVV10", "program": "dft", "energy_above_hull_meV_per_atom": 49, "magnetic_order": "none"}, "notes_on_the_results": {"notes": ["The plasma frequency is 2.52 eV in the ab plane and 0.86 along c, with a root mean square of 2.12. On their own k-mesh, these sums have 0.48 states per eV and atom at the Fermi level.", "The resistivity times λ is 24.0 × 10⁻¹⁶ Ω m² in the ab plane and 213 along c, with a harmonic mean of 34.1.", "The remaining notes are on the crystal's structure and ground state.", "Another structure of this formula, one from the Materials Project in space group Pm, lies 31 meV per atom below the crystal."]}, "run_times": {"this_property": ["r²SCAN+rVV10 single point with band energies (7 atoms, 324 k-points, bands at 69 k-points): 28 s on 4 vCPUs (Intel Xeon).", "r²SCAN+rVV10 single point with band energies, 4 runs (7 atoms, 324 k-points): from 12 s (bands at 147 k-points) to 61 s (bands at 388 k-points) on 16 vCPUs, summing to 2.2 min.", "BoltzTraP2, band interpolation and Boltzmann transport, 3 runs (7 atoms, 3 bands): from 3 s (69 irreducible k-points) to 3 s (388 irreducible k-points) on 4 vCPUs (AMD EPYC), summing to 9 s.", "Together these used 38 vCPU-minutes."]}}